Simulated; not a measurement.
{"formula": "K2Mn(SeO4)2·2H2O", "space_group": "P-1", "property": "lattice thermal conductivity", "of": {"temperature_K": 600}, "method": {"name": "the phonons' Boltzmann equation with three-phonon, four-phonon and isotope scattering but none by spins, and wave-like tunnelling between branches, on forces from r²SCAN+U", "program": "The DFT code, phono3py 4.13 and FourPhonon 1.3, with our own scripts for the force constants", "known_error": "In our tests near 300 K, some in PBEsol, crystals that were too anharmonic for this method or had imaginary modes came out at 0.3 to 4 times the measured value."}, "notes": ["The forces are those of the antiferromagnetic state that was calculated, at 0 K. Heat that the spins carry is left out, and so is their scattering of phonons. That scattering would lower the lattice's part, above all where the spins are disordered. In our test at 300 K, MnF₂, MnO and MnTe, and NiO and Fe₂O₃ with a U, came out at 0.7 to 1.4 times their measured conductivities, but Cr₂O₃ at 3.4 times.", "An element's sites are numbered in the order in which the structure lists them.", "Wavevectors q are in the reciprocal axes of the conventional cell.", "The remaining notes are on the crystal's structure and ground state.", "In our tests on oxides of divalent Mn or Ni, the gap in r²SCAN with a U was mostly too narrow, by up to 1.8 eV.", "r²SCAN+U can choose the wrong magnetic order, or give one to a crystal that really has none."], "caution": "Some of these results are doubtful; see the notes after them.", "structure": {"cell": {"a": 5.669, "b": 6.516, "c": 7.494, "alpha": 109.82, "beta": 97.27, "gamma": 105.22}, "sites": [["K", "2i", 0.2762, 0.6802, 0.2688], ["Mn", "1a", 0, 0, 0], ["H", "2i", 0.1324, -0.0163, 0.6801], ["H", "2i", 0.1478, 0.1546, 0.3976], ["Se", "2i", 0.3653, 0.6915, 0.7723], ["O", "2i", 0.0331, 1.0085, 0.2988], ["O", "2i", 0.1577, 0.7186, 0.9094], ["O", "2i", 0.269, 0.4273, 0.6091], ["O", "2i", 0.3967, 0.881, 0.6697], ["O", "2i", 0.3627, 0.2635, 0.0847]], "relaxed_in": "r²SCAN+U (U = 1.7 eV on Mn)", "starting_structure": "a measured one from the Crystallography Open Database"}, "values": {"conductivity_W_per_m_K": null}, "ground_state": {"method": "r²SCAN+U", "program": "dft", "energy_above_hull_meV_per_atom": 0, "magnetic_order": "antiferromagnetic"}, "notes_on_the_results": {"notes": ["The conductivity isn't settled, since at 600 K the calculated widths of its phonons are on average 46.8% of their frequencies, counting none as over 100%, and we trust this perturbation theory only up to 8%. Without four-phonon scattering, whose calculated rates are unsure once they are so high, the mean width would be 9.7%. The fitted force constants give no imaginary phonon.", "The solution itself came to 1.34 W/(m K), as a mean over directions. That and the figures below may be far off, and count as no values. In our tests, crystals that were too anharmonic mostly came out at 0.4 to 0.9 times their measured conductivities, but CuI at 4 times. The force constants were fitted to the forces in 70 randomly displaced supercells, with Born charges found by perturbation theory with PBEsol+U, on the crystal as relaxed in that, with a U of 3.9 eV on Mn.", "By direction, the solution came to 1.82 W/(m K) along a, 1.07 along b and 0.90 along c, and its principal values are 0.78, 1.38 and 1.87. The lowest lies 26° from c.", "The heat capacity is 2.66 MJ/(m³ K). In displacements as large as classical thermal motion's, the cubic forces are 26% of the harmonic ones. The strongest bonds set that figure, which says little of a loosely held atom. Over all the modes, most of which carry little heat, the phonons' widths are on average 46.8% of their frequencies, and would be 9.7% without four-phonon scattering. Four-phonon collisions make 59% of the scattering of those that carry the heat.", "Half of the heat is carried by phonons below 35 cm⁻¹, and nine tenths below 209, in a spectrum that reaches 3578 and whose widest gap runs from 1659 to 3409. Half is carried by free paths of over 2.3 nm, in modes that hold 0.33% of the heat capacity. Half is carried by phonons that are faster than 2.0 km/s, and half by those that live longer than 0.78 ps. These medians follow whichever modes still carry the heat, so more scattering can raise them. Those figures are of the mean over directions. In the worst one, half of the heat is carried by modes that hold 0.26% of the heat capacity, and the carriers' velocities have a median component that way of 1.2 km/s, and their lifetimes a median of 0.80 ps. In the best, those are 0.22%, 1.7 km/s and 0.74 ps.", "By frequency, in steps of 50 cm⁻¹ from zero, the shares of the heat are 64, 13, 7, 4, 2, 1, 2 and 1%, with 5% above 400. By branch, counted from the lowest at each wavevector, the first 6 carry 27, 26, 15, 3, 3 and 1%, and the other 51 together 25%.", "These are the 8 modes with the largest shares of the heat on this mesh of 343 wavevectors, each with its number of equivalent wavevectors, its frequency, speed and lifetime, and their joint share: branch 2 at q = (0, 0, 1/7), ×2, 16 cm⁻¹, 2.5 km/s, 6.0 ps, 4.9%; branch 1 at q = (1/7, 0, 0), ×2, 17 cm⁻¹, 1.9 km/s, 6.6 ps, 4.0%; branch 1 at q = (0, 0, 1/7), ×2, 13 cm⁻¹, 2.0 km/s, 8.0 ps, 3.8%; branch 2 at q = (1/7, 0, 0), ×2, 26 cm⁻¹, 2.9 km/s, 2.2 ps, 3.1%; branch 3 at q = (1/7, 0, −1/7), ×2, 45 cm⁻¹, 4.7 km/s, 0.89 ps, 3.0%; branch 2 at q = (0, 1/7, 0), ×2, 23 cm⁻¹, 3.0 km/s, 2.1 ps, 2.7%; branch 3 at q = (1/7, 0, 0), ×2, 44 cm⁻¹, 4.5 km/s, 0.74 ps, 2.5%; branch 1 at q = (0, 1/7, −1/7), ×2, 18 cm⁻¹, 2.5 km/s, 2.8 ps, 2.5%. The modes nearest Γ also stand for the longer waves that the mesh misses, so their shares, and those of the lowest frequencies, depend on the mesh. The four-phonon rates are sampled at random, so the lifetime and share of a mode that is scattered mostly that way can be far off.", "It would be 20% higher without four-phonon scattering, the same with one isotope of each element, and the same by relaxation times, which treat every collision as resisting the flow. Tunnelling between modes gives 91% of it, or 1.2 W/(m K), which is left out of the shares of the heat above. In grains of 100 nm, whose walls scatter every phonon, it is 1.34 W/(m K), or 100% as much. That includes 1.2 W/(m K) of tunnelling, which was calculated again with the walls' scattering added to the modes' widths. Of the heat in those grains, tunnelling aside, half is carried below 37 cm⁻¹ and nine tenths below 219, and the lowest three branches carry 67%. With tunnelling, the conductivity within such a grain is 1.81 W/(m K) along a, 1.06 along b and 0.89 along c. Tunnelling isn't calculated again for the mean values without four-phonon scattering and with one isotope of each element, but is held at 1.2 W/(m K).", "By the fitted force constants, the lowest optical mode at Γ is 49 cm⁻¹, with 53% of its kinetic energy on K and 39% on O (13% on O5 and 10% on O2); and the lowest mode of the waves that double the cell, at q = (1/2, 1/2, 0), is 32 cm⁻¹, with 45% of its kinetic energy on O (24% on O3), 31% on K and 17% on Se. Under 40 cm⁻¹ the fit can be off by tens of cm⁻¹, and can hide a weak instability. A mode can be low because its atoms are heavy, so these shares needn't show which atom is held most loosely.", "At 600 K its phonons are strongly damped. Heat then also shifts their frequencies, which is left out, and can change the value by a third or more. The widths and the four-phonon share may be too high, and the conductivity too low, since the crystal has stiff bonds, with phonons up to 3578 cm⁻¹, and where such bonds swing, as in a molecular ion, this method can overstate four-phonon scattering. Hydrogen's zero-point motion is large, and its effect on the force constants is left out. In our test, r²SCAN gave LiH 1.5 times its measured conductivity, and NaH 3 times a pressed pellet's.", "A separate calculation of its harmonic spectrum, by frozen waves, found no imaginary mode at its own wavevectors."]}, "run_times": {"this_property": ["Drawing of randomly displaced supercells: 5 s on 4 vCPUs (AMD EPYC).", "r²SCAN+U single point, 74 runs (spin-polarised): from 15 s (114 atoms, 2 k-points) to 1.7 min (190 atoms, 6 k-points) on 16 vCPUs (AMD EPYC), summing to 49 min.", "PBEsol+U single point, 2 runs (38 atoms, spin-polarised): 10 s (24 k-points) and 27 s (96 k-points) on 16 vCPUs (AMD EPYC).", "PBEsol+U relaxation (38 atoms, 24 k-points, spin-polarised, 9 steps): 28 s on 16 vCPUs (AMD EPYC).", "PBEsol+U single point with band energies, 2 runs (38 atoms, 96 k-points, spin-polarised): 33 s (bands at 22 k-points) and 60 s (bands at 91 k-points) on 16 vCPUs (AMD EPYC).", "PBEsol+U DFPT permittivity and Born charges with their ground state (38 atoms, 36 k-points, further k-points of its own for the field's response, spin-polarised): 88 s on 16 vCPUs (AMD EPYC).", "phono3py and FourPhonon, phonon Boltzmann transport with three-phonon scattering and randomly sampled four-phonon processes, after a fit of force constants to given forces (19 atoms, 343 three-phonon q-points): 11 min on 16 vCPUs (AMD EPYC).", "Together these used 17 vCPU-hours."]}}